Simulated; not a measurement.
{"formula": "RhPdZnIn", "space_group": "F-43m", "property": "optical response and colour of a metal", "method": {"name": "r²SCAN", "program": "dft", "known_error": "In our tests on 21 metals, its reflectance near 633 nm missed the measured one by 4 percentage points in the median, but by 19 to 28 in copper, TiN and AuAl₂, and in an earlier test by 38 in VN."}, "notes": ["The spectrum is that of independent particles, without local fields or spin–orbit coupling. The free electrons' damping isn't calculated, but taken as 0.1 eV. The transitions between bands are smeared by 0.1 eV, and their lifetimes, which would smooth peaks and dips, are left out.", "A reflectance is a flat surface's at normal incidence, and the colour is that of its mirror reflection in daylight. They and ε are means over polarisations. The film is free-standing and has that mean ε, and the sunlight is AM1.5G. The sphere is far smaller than the wavelength, and a value for a range is a mean over photon energy. The dip is the lowest clear local minimum from 390 to 750 nm, and its place is only rough.", "The lowest plasmon is taken as the first energy at which ε₁ rises through zero with an ε₂ under 2, or under 5 if that zero is sharp. The strongest peak of energy loss can lie far higher. Over 8 eV ε₁ often grazes zero, so the plasmon can be many eV wide, and another zero could have counted. Its energy hasn't been tested against measurement."], "structure": {"cell": {"a": 6.255}, "sites": [["Rh", "4a", 0, 0, 0], ["Pd", "4b", 0.5, 0.5, 0.5], ["Zn", "4c", 0.25, 0.25, 0.25], ["In", "4d", 0.75, 0.75, 0.75]], "relaxed_in": "r²SCAN", "starting_structure": "a calculated one from the Alexandria database"}, "values": {"unscreened_plasma_energy_of_free_electrons_eV": 5.91, "lowest_plasmon_eV": 12.39, "interband_onset_eV": null, "reflectance_percent": {"450 nm": 41, "550 nm": 52, "633 nm": 56, "650 nm": 55}, "permittivity_at_633_nm": {"ε1": -4.3, "ε2": 15}, "dip_in_reflectance": {"wavelength_nm": 700, "reflectance_percent": 52}, "interband_ε2": {"0.5 eV": 40, "0.75 eV": 22, "1 eV": 15, "1.25 eV": 13, "1.5 eV": 12, "2 eV": 14, "3 eV": 9.4, "5 eV": 10}, "plasmonic_quality_−ε1/ε2_at_633_nm": 0.28, "colour_CIELAB": {"L*": 77, "a*": 2, "b*": 11, "C*": 11}, "sunlight_absorbed_by_an_opaque_piece_percent": 40, "daylight_through_a_10_nm_film_percent": 37, "absorption_of_a_small_sphere_in_water_um2_per_um3": {"400 to 700 nm": 24, "700 to 1350 nm": 7.9}, "mean_interband_ε2_from_800_to_2500_nm": 18}, "ground_state": {"method": "r²SCAN", "program": "dft", "energy_above_hull_meV_per_atom": 36, "magnetic_order": "none"}, "notes_on_the_results": {"notes": ["The mean ε₁ first rises through zero at 2.59 eV, but with an ε₂ of 8.9 that is too damped to count as a plasmon. The lowest zero that is sharp, or has little loss, is the plasmon at 12.39 eV.", "Up to 8 eV, the mean ε₂ of the transitions between bands has a local peak of 10 at 5.0 eV. It is already over 1 at 0.3 eV, the lowest energy that is looked at, so no onset is given. A clear window, in which it stays under 1 just above the plasmon, is looked for only where the plasmon lies under 5 eV.", "Between 0.5 and 5 eV, a small sphere of it in water absorbs with its most prominent peak at 4.24 eV, where its cross-section for each volume is 44 μm² per μm³ and ε is 1.5 + 6.2i. The sphere's plasmon needs ε₁ near −3.5 and a small ε₂."]}, "run_times": {"this_property": ["r²SCAN single point with independent-particle optics (4 atoms, 1,024 k-points, 62 bands, k·p interpolation between the k-points): 18 s on 4 vCPUs (Intel Xeon)."]}}